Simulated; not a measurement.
{"formula": "Fe6Si2B", "space_group": "P-62m", "property": "magnetic ground state among collinear orders", "method": {"name": "r²SCAN", "program": "dft", "known_error": "On metals of V to Ni other than oxides and halides in our tests, it told rightly whether a magnet has a net moment or is an antiferromagnet in 82 of 96, made strong magnets' net moments 14% too large on average, and gave moments to 13 of 22 that have no magnetic order. Its competing phases and elements may have used any of our builds. Put on one zero, their energies agreed within 0.13 meV per atom in nine of ten, but about one magnetic run in fifty ended in another state."}, "notes": ["The moments are spins alone, and a site's is that within a sphere whose radius is about 0.4 of its atom's shortest bond.", "A label such as Fe1 counts that element's sites, in the structure's order.", "Moments that are too large can reverse the polarisation's sign, as they do in iron.", "In our tests r²SCAN made most magnetic metals' net moments too large, a few by over half. A weak moment can be several times too large, and even a large one may not be real."], "caution": "Some of these results are doubtful; see the notes after them.", "structure": {"cell": {"a": 6.155, "c": 2.933}, "sites": [["Fe", "3f", 0.2423, 0, 0], ["Fe", "3g", 0.6153, 0, 0.5], ["Si", "2c", "1/3", "2/3", 0], ["B", "1b", 0, 0, 0.5]], "relaxed_in": "r²SCAN", "starting_structure": "a calculated one, made by putting other elements into a structure from the Materials Project or the Crystallography Open Database and relaxing it with the learned potential PET-OMat"}, "values": {"magnetic_order": "ferromagnetic", "kind_of_order_is_decided_in_this_method": true, "net_moment_μB_per_formula_unit": 13.29, "magnetisation_T": 1.61, "site_moments_μB": {"Fe1": 2.18, "Fe2": 2.45, "Si": -0.1, "B": -0.18}, "spin_polarisation_at_fermi_level_percent": -47, "list_of_orders": [{"order": "parallel spins", "energy_meV_per_magnetic_atom": 0}, {"order": "spins opposed in none of the Fe1–Fe2 pairs at 2.54 Å, 2/3 at 2.72 Å and 2/3 of the Fe2–Fe2 pairs at 3.32 Å", "energy_meV_per_magnetic_atom": 82}, {"order": "spins opposed in 2/3 of the Fe1–Fe2 pairs at 2.54 Å, none at 2.72 Å and 2/3 of the Fe2–Fe2 pairs at 3.32 Å", "energy_meV_per_magnetic_atom": 279}, {"order": "spins opposed in all of the Fe1–Fe2 pairs at 2.54 Å, 1/3 at 2.72 Å and 2/3 of the Fe2–Fe2 pairs at 3.32 Å", "energy_meV_per_magnetic_atom": 384}]}, "ground_state": {"method": "r²SCAN", "program": "dft", "energy_above_hull_meV_per_atom": 0}, "notes_on_the_results": {"notes": ["By their coarse meshes of k-points, the list's energies can be several meV off.", "The polarisation is averaged over about 0.1 eV, and is negative since it favours the minority spin.", "This is the lowest state found from 15 collinear starts. The list's distances and energies, per Fe, are from rougher runs with fewer k-points, on the structure relaxed from parallel spins. With the two compared states relaxed and with the full k-points, the best other state lies 61 meV per Fe higher. The list leaves out further states, from +285 up.", "The best other state, which lay at +82 meV per Fe in the rougher runs, has relaxed into a structure that differs from the ground state's by a strain of up to 2.1% and shifts of up to 0.11 Å. A start with parallel spins that is relaxed from there reaches no clearly lower form."]}}